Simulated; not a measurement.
{"formula": "CaMgSi", "space_group": "Pnma", "property": "spin–orbit splittings at the band edges", "method": {"name": "r²SCAN with spin–orbit coupling", "program": "dft", "known_error": "In our tests on 11 semiconductors with no atom heavier than tellurium, r²SCAN's split-off energies were typically 5% under the measured ones (in Carrier and Wei, arXiv:cond-mat/0403409), while its gaps are usually too narrow, and its spin splittings have had only one test against measurement (Sakano et al., arXiv:1205.3005)."}, "notes": ["The bands, and so the gap, were made self-consistent with spin–orbit coupling, with no atom moved.", "The crystal has an inversion, which with time reversal keeps every level twofold, so no band's spins are split.", "Coordinates of k are in the reciprocal axes of the conventional cell."], "caution": "The crystal's structure or ground state is in some doubt; see the notes after the results.", "values": {"r²SCAN_gap_without_the_coupling_eV": 0.16, "r²SCAN_gap_with_the_coupling_eV": 0.15, "valence_top_at": "Γ", "conduction_bottom_at": "zone-boundary point k = (0, 0.5, 0.5)", "valence_spin_splitting_meV": 0, "valence_spin_splitting_coefficient_α_eV_Å": 0, "conduction_spin_splitting_meV": 0, "conduction_spin_splitting_coefficient_α_eV_Å": 0}, "measured": ["Measured: band gap 0.26 eV (photoemission)."], "structure": {"cell": {"a": 7.472, "b": 4.425, "c": 8.275}, "sites": [["Ca", "4c", 0.0188, 0.25, 0.181], ["Mg", "4c", 0.1434, 0.25, 0.5638], ["Si", "4c", 0.2709, 0.25, 0.886]], "relaxed_in": "r²SCAN", "starting_structure": "a measured one from the Crystallography Open Database"}, "ground_state": {"method": "r²SCAN", "program": "dft", "energy_above_hull_meV_per_atom": 0, "magnetic_order": "none"}, "notes_on_the_results": {"notes": ["Without the coupling, neither edge is a threefold level that lies clear of the other bands, so no split-off energy is given.", "The remaining notes are on the crystal's structure and ground state.", "Learned potentials relaxed some other structures of this formula and put them higher, and DFT didn't calculate them, so one may still be lower.", "In r²SCAN, a gap as narrow as this crystal's is often half the real one, or less."]}, "run_times": {"this_property": ["r²SCAN+SOC single point with band energies (12 atoms, 54 k-points, with a search for the band edges): 3.4 min on 16 vCPUs (Intel Xeon)."]}}